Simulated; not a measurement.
{"formula": "MoSeS", "space_group": "R3m", "property": "point defect", "of": {"defect": "S on Se's site"}, "method": {"name": "HSE06 supercell at one k-point, with the atoms held where r²SCAN+rVV10 left them after a search in PBEsol, and corrected for its size", "program": "VASP 6.6.1, with our DFT code for the band gap and the permittivities, and pydefect 0.10.1 for the correction", "known_error": "This sort of defect wasn't checked systematically, but donors' levels deeper than 0.1 eV were 0.3 eV from measured ones on average, and anion vacancies' 0.5 eV."}, "notes": ["Charges from +2 to −2 were calculated, in a supercell of 48 atoms whose images lie 9.8 Å apart. There, at one mean-value k-point, away from Γ, VASP relaxed twelve defect structures with PBEsol, and then, with r²SCAN+rVV10, the best at each charge that the defect held. A relaxation stops, often at its first step in the second functional, once it is predicted to gain under 4 meV more in the first or 8 meV in the second, and that gain is counted. One that runs out of steps may have up to 50 meV left. The size correction (after Kumagai and Oba) uses a static permittivity of 6.6 to 16.0 by axis.", "VASP then ran HSE06 on one of the defect's structures and on the perfect cell, with the atoms held. Those are the states that were stable in r²SCAN or might become so, and the hybrid hasn't tested any other charge. The valence-band top is the perfect cell's highest level, moved by r²SCAN's step from its k-point to the true top, and the gap of 1.4 eV is HSE06's by our DFT code.", "An electron that might trap itself beside it wasn't sought. Only the nearest neighbours are listed, so longer bonds may be left out."], "caution": "The crystal's structure or ground state is in some doubt; see the notes after the results.", "values": {"host_band_gap_eV": 1.38, "stable_charges": [0], "transition_levels": []}, "structure": {"cell": {"a": 3.241, "c": 19.07}, "sites": [["Mo", "3a", 0, 0, 0], ["Se", "3a", 0, 0, 0.2447], ["S", "3a", 0, 0, 0.4131]], "relaxed_in": "r²SCAN+rVV10", "starting_structure": "a calculated one from the Open Quantum Materials Database"}, "ground_state": {"method": "r²SCAN+rVV10", "program": "our DFT code", "energy_above_hull_meV_per_atom": 7, "magnetic_order": "none"}, "notes_on_the_results": {"notes": ["The defect is neutral at every Fermi level, with no level found in the gap. No positive state was found to be stable in the gap. No negative state was found to be stable in the gap.", "Counting from the valence-band top, the study from r²SCAN+rVV10's energies, in the same gap, has no level in the gap.", "At a charge of 0, it has 3 Mo at 2.40 Å, where Se had 3 Mo at 2.52 Å.", "The remaining notes are on the crystal's structure and ground state.", "At its size, the gap in r²SCAN+rVV10 is typically 20 to 40% too narrow, by our tests, and can be under half the real one."]}, "run_times": {"this_property": ["Our DFT code, r²SCAN single point, 2 runs (3 atoms): 3 s (196 k-points) and 4 s (722 k-points) on 4 vCPUs (AMD EPYC).", "Our DFT code, r²SCAN single point with band energies, 3 runs (3 atoms): from 4 s (196 k-points, bands at 37 k-points) to 6 s (432 k-points, bands at 4 k-points) on 4 vCPUs (AMD EPYC), summing to 16 s.", "Our DFT code, HSE06 single point with band energies (3 atoms, 432 k-points, bands at 3 k-points): 39 s on 16 vCPUs (AMD EPYC).", "Our DFT code, r²SCAN DFPT Γ-point phonons, permittivity and Born charges with their ground state (3 atoms, 338 k-points, further k-points of its own for the field's response): 28 s on 4 vCPUs (AMD EPYC).", "pydefect, finite-size charge corrections, 11 runs: 2 to 3 s each on 4 vCPUs (AMD EPYC), summing to 27 s.", "Its runs, timed or not, include those on the perfect crystal, and the semilocal search for the defect's structures."]}}